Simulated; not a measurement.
{"formula": "VCu2Au3", "space_group": "P4/mmm", "property": "Bader charges", "method": {"name": "r²SCAN, with Bader's analysis of the density", "program": "our DFT code", "known_error": "In our tests on over 100 crystals, our DFT code's and VASP's mean charges of an element differed by 0.01 e in the median, and by about 0.3 e at most, in perchlorates, where our DFT code's match a calculation with all the electrons."}, "notes": ["Sites are numbered by element in the order of the structure's list, and are given only where an element's atoms differ by 0.05 e or more.", "A Bader charge is not an oxidation state: in a salt it's usually smaller, and in an alloy it also counts how the atoms share the space.", "Our own script averages the atoms' charges, and gives any maximum of the density on a bond between two like atoms of a non-metal or metalloid to those atoms.", "Electrons between the atoms, as in an electride, count as an atom's unless the density has a maximum there.", "The values leave out spin–orbit coupling.", "The remaining notes are on the crystal's structure and ground state.", "r²SCAN can give a metal moments that are too large, or that the real one lacks, and can choose the wrong order."], "caution": "The crystal's structure or ground state is in some doubt; see the notes after the results.", "structure": {"cell": {"a": 2.941, "c": 10.442}, "sites": [["V", "1a", 0, 0, 0], ["Cu", "2g", 0, 0, 0.3411], ["Au", "1d", 0.5, 0.5, 0.5], ["Au", "2h", 0.5, 0.5, 0.1785]], "relaxed_in": "r²SCAN", "starting_structure": "a calculated one from the Alexandria database"}, "values": {"mean_charges_e": {"V": 1.13, "Cu": 0.34, "Au": -0.61}, "charges_of_unlike_sites_e": {"Au1": -0.37, "Au2": -0.72}, "mean_basin_volumes_Å3": {"V": 11.0, "Cu": 11.0, "Au": 19.1}}, "ground_state": {"method": "r²SCAN", "program": "our DFT code", "energy_above_hull_meV_per_atom": 22, "magnetic_order": "antiferromagnetic"}, "notes_on_the_results": {"notes": ["The remaining notes are on the crystal's structure and ground state.", "The crystal's relaxation moved far from the starting structure."]}, "run_times": {"this_property": ["Our DFT code, r²SCAN single point with Bader charges (12 atoms, 576 k-points, spin-polarised): 16 s on 16 vCPUs (AMD EPYC)."]}}